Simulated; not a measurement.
{"formula": "NaHgScBr6", "space_group": "P-31c", "property": "Bader charges", "method": {"name": "r²SCAN+rVV10, with Bader's analysis of the density", "program": "our DFT code", "known_error": "In our tests on over 100 crystals, our DFT code's and VASP's mean charges of an element differed by 0.01 e in the median, and by about 0.3 e at most, in perchlorates, where our DFT code's match a calculation with all the electrons."}, "notes": ["A Bader charge is not an oxidation state: in a salt it's usually smaller, and in an alloy it also counts how the atoms share the space.", "Our own script averages the atoms' charges, and gives any maximum of the density on a bond between two like atoms of a non-metal or metalloid to those atoms.", "The values leave out spin–orbit coupling.", "The remaining notes are on the crystal's structure and ground state.", "The gap of a halide in r²SCAN+rVV10 is typically 25 to 35% too narrow, by our tests."], "structure": {"cell": {"a": 6.927, "c": 12.795}, "sites": [["Na", "2b", 0, 0, 0], ["Hg", "2c", "1/3", "2/3", 0.25], ["Sc", "2d", "2/3", "1/3", 0.25], ["Br", "12i", 0.0175, 0.362, 0.6284]], "relaxed_in": "r²SCAN+rVV10", "starting_structure": "a calculated one from the Alexandria database"}, "values": {"mean_charges_e": {"Na": 0.88, "Hg": 0.8, "Sc": 1.94, "Br": -0.6}, "mean_basin_volumes_Å3": {"Na": 9.8, "Hg": 20.9, "Sc": 10.4, "Br": 37.3}}, "ground_state": {"method": "r²SCAN+rVV10", "program": "our DFT code", "energy_above_hull_meV_per_atom": 34, "magnetic_order": "none"}, "run_times": {"this_property": ["Our DFT code, r²SCAN+rVV10 single point with Bader charges (18 atoms, 75 k-points): 73 s on 4 vCPUs (Intel Xeon)."]}}